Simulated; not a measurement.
{"property": "hyperfine couplings of a paramagnetic defect, as ESR and ENDOR would see them", "host": "α-Al₂O₃", "formula": "Al2O3", "defect": "Sc on a site of Al", "symbol": "Sc_Al", "charge": 1, "spin_S": "1/2", "method": "Every coupling is calculated by DFT, and not measured, in the plane-wave PAW program VASP 6.6.1 (a patched build), with the tensors as in Szász, Hornos, Marsman and Gali (Phys. Rev. B 88, 075202). Each is under its method's name: the screened hybrid HSE06; DD-PBE0, an unscreened hybrid with a share of 1/ε∞ = 0.322 of exact exchange (with ε∞ from r²SCAN in our DFT code); the meta-GGA r²SCAN; or the GGA PBEsol. With less exact exchange a trapped carrier tends to spread further. The cell has 190 sites, on r²SCAN's lattice from our DFT code, with the Γ point alone, a cutoff of 400 eV and the PAW files Al_GW, O and Sc_sv. The starting structure and the spin came from an earlier search over sites, shapes and spins, in r²SCAN and HSE06 in our DFT code. HSE06 relaxed it at that spin, aiming at forces under 0.05 eV/Å. Each method was then made self-consistent at that one structure and spin, from HSE06's orbitals. The contact term includes VASP's perturbative term for the core's polarisation at O and Sc, which VASP finds with a GGA's potential in every method. It leaves out the frozen core's polarisation at Al. The calculation is scalar-relativistic, with no spin–orbit coupling, and so has no g shift and no orbital term. It has no vibrations either. Nuclear spins, moments and abundances are from EasySpin's table, after Stone (IAEA INDC(NDS)-0658 and 0650).", "lab_check": "For nuclei other than transition-metal guests' own, the method passed its check against 73 measured couplings of 45 centres: HSE06's median error in a coupling's size was 7%, with 65 within 30%. DD-PBE0's was 7%, r²SCAN's 10% and PBEsol's 19%. HSE06's median error in 16 measured quadrupole couplings' sizes was 8%, and 58 of 71 centres had the point group of their source's model. Signs weren't checked, and many of the measured values were read from abstracts or from others' tables. Another 8 measured centres have no finished calculation.", "known_error": "In tests in HSE06 on a few centres, the largest coupling of the atom with the most spin changed by up to 7% in a cell twice as large (5 centres, in SiC, AlN, Si₃N₄ and HfO₂), by up to 3% with a higher cutoff and finer grids (9 centres), and by under 1% when relaxed further (10). In the first two of those tests, weaker couplings changed by up to 11% and 6%. All of those were at the Γ point. For five more centres in smaller cells of InGaZnO₄, In₂O₃ and ZnO, three of them at a mean-value point, the higher cutoff and finer grids changed none by over 4%. In narrower gaps the spin reaches further, and the errors are larger: for Se⁺ in Si, in PBEsol, 512 sites on a mesh changed the nearest Si's coupling by about 20%, and a weaker one by over a factor of two. Each PAW file was tested on a few small radicals or free ions, against all-electron X2C in PySCF in the same functional, with the coupling's operator by our own code. Each isotope below has VASP's error in a for the worst test with s-like spin, and for the worst with pure p or d spin, whose a comes from polarisation alone, where there was such a test. Those errors are percentages of the all-electron HSE06 value, and a positive one lies on the side away from zero. With p or d spin, much of r²SCAN's and PBEsol's difference from HSE06 in a is this error in the core's treatment, so b and the atoms' spins compare the functionals more fairly. The field gradients weren't tested in that way. Quadrupole couplings of B, Zn, Ga, Ge and In may be somewhat off. Searching 47 defects again, with three times the random moves, found a state that was over 0.1 eV lower at 5 of their 154 stable charges (3%), all in oxides.", "definitions": "Couplings are for H = S·A·I, with the state's whole spin S, and include the sign of the isotope's magnetic moment. The isotropic part a is the contact term. The axial part b is half of the dipolar principal value of largest size, so an axial tensor has a + 2b along its axis and a − b across it. At g = 2, 28.0 MHz splits a line by 1 mT. Vzz is the electric field gradient's principal value of largest size, and η is |Vxx − Vyy|/|Vzz|. In the methods other than HSE06, b and Vzz are from the principal values whose axes lie nearest to HSE06's. An atom's spin is the net spin, in electrons, of all the space that is nearer to it than to any other atom, so a vacancy's is shared among its neighbours. The parts by angular momentum are those within its PAW sphere, which misses much of a diffuse orbital and can take in some of a neighbour's. Places are in Å from the defect's middle. They and the axes are in the Cartesian frame of the primitive cell below. A small v is a vacancy.", "notes": ["The quadrupole coupling of Al may be somewhat too small, through its PAW file."], "structure_in_HSE06": {"in_words": "One Sc lies on a 6-fold site of Al, with 6 O at 1.98 to 2.12 Å.", "atoms_as_element_x_y_z_spin": ["Sc 0.00 0.00 0.00 0.00", "O -0.99 -1.53 0.77 0.00", "O 1.82 -0.14 0.77 0.00", "O -0.79 1.71 0.77 0.05", "O -1.50 -0.05 -1.49 0.00", "O 0.74 1.30 -1.50 0.00", "O 0.79 -1.30 -1.48 0.00", "O -0.77 4.19 0.52 0.61", "O -1.60 5.36 -1.39 0.27"]}, "spin_on_all_atoms_by_element": {"HSE06": {"Al": -0.02, "O": 1.02, "Sc": 0.0}, "DD-PBE0": {"Al": -0.02, "O": 1.02, "Sc": 0.0}, "r²SCAN": {"Al": -0.02, "O": 1.02, "Sc": 0.0}, "PBEsol": {"Al": -0.01, "O": 1.01, "Sc": 0.0}}, "isotopes": {"⁴⁵Sc": {"I": "7/2", "γ/2π_MHz/T": 10.359, "Q_barn": -0.22, "natural_abundance_percent": 100.0, "tests_on_radicals": {"with pure d spin": {"all_electron_a_in_HSE06_MHz": -230, "VASP's_error_percent": {"HSE06": 3, "r²SCAN": -24, "PBEsol": 4}}, "with s-like spin": {"all_electron_a_in_HSE06_MHz": 1569, "VASP's_error_percent": {"HSE06": -4, "r²SCAN": 1, "PBEsol": -4}}, "VASP's_error_in_b_in_HSE06_percent": 13}}, "¹⁷O": {"I": "5/2", "γ/2π_MHz/T": -5.774, "Q_barn": -0.0256, "natural_abundance_percent": 0.038, "tests_on_radicals": {"with s-like spin": {"all_electron_a_in_HSE06_MHz": -275, "VASP's_error_percent": {"HSE06": 3, "r²SCAN": 15, "PBEsol": 6}}, "with pure p spin": {"all_electron_a_in_HSE06_MHz": -58.8, "VASP's_error_percent": {"HSE06": 5, "r²SCAN": 69, "PBEsol": 19}}, "VASP's_error_in_b_in_HSE06_percent": 2}}, "²⁷Al": {"I": "5/2", "γ/2π_MHz/T": 11.103, "Q_barn": 0.1466, "natural_abundance_percent": 100.0, "tests_on_radicals": {"with s-like spin": {"all_electron_a_in_HSE06_MHz": 640, "VASP's_error_percent": {"HSE06": -1, "r²SCAN": -5, "PBEsol": 0}}, "with pure p spin": {"all_electron_a_in_HSE06_MHz": -118, "VASP's_error_percent": {"HSE06": 4, "r²SCAN": 11, "PBEsol": -4}}, "VASP's_error_in_b_in_HSE06_percent": 0}}}, "about_the_shells": "No symmetry was imposed on the runs. The approximate point group has those of the crystal's operations that keep the nearby atoms within 0.07 Å (0.2 Å in a flexible network, if its bonds match), and the main spins and their couplings within 15%, in HSE06 or on a mesh if one was run. Spins and tensors are averaged over it, since the supercell and its k-point often have less symmetry than the defect. Where they split like nuclei by more than that, the group found is too low. A shell is the nuclei of one element that lie about as far from the defect's middle and whose principal values match within about 5% of the largest, by symmetry or by chance. Its values are their mean, and its place, neighbours and axis are those of one of them. Only the defect's own atoms, those with the most spin and the most strongly coupled are given, and none that lies nearly as close to the defect's image in the next cell. The values are for one frozen structure, whose spin can be gathered on fewer atoms than ESR finds. A real centre that hops or tunnels between like distortions shows their average, and one on another of the host's sites may differ.", "approximate_point_group": "C1", "shells": [{"nucleus": "⁴⁵Sc", "count": 1, "role": "the defect's own", "place_Å": "0.00 0.00 0.00", "from_the_nearest_atom_with_the_most_spin_Å": 4.29, "neighbours": "6 O at 1.98 to 2.12 Å", "spin_on_each_atom": {"HSE06": 0.001, "DD-PBE0": 0.001, "r²SCAN": 0.001, "PBEsol": 0.002}, "spin_in_its_sphere_in_HSE06": {"p": 0.001, "d": 0.001}, "isotropic_a_MHz": {"HSE06": 4.7, "DD-PBE0": 4.71, "r²SCAN": 5.01, "PBEsol": 3.45}, "core's_part_of_a_in_HSE06_MHz": -0.17, "axial_b_MHz": {"HSE06": 1.75, "DD-PBE0": 1.53, "r²SCAN": 2.48, "PBEsol": 2.84}, "principal_values_in_HSE06_MHz": [8.19, 2.98, 2.92], "axis_of_b_in_HSE06": "-0.41 0.78 0.47", "quadrupole_coupling_eQVzz/h_MHz": {"HSE06": -18.4, "DD-PBE0": -18.5, "r²SCAN": -18.7, "PBEsol": -18.2}, "η_in_HSE06": 0.4}, {"nucleus": "¹⁷O", "count": 1, "role": "the one with the most spin in HSE06", "place_Å": "-0.77 4.19 0.52", "neighbours": "3 Al at 1.86 to 2.01 Å", "spin_on_each_atom": {"HSE06": 0.607, "DD-PBE0": 0.657, "r²SCAN": 0.509, "PBEsol": 0.42}, "spin_in_its_sphere_in_HSE06": {"s": 0.01, "p": 0.509}, "isotropic_a_MHz": {"HSE06": -46.9, "DD-PBE0": -53.6, "r²SCAN": -70.2, "PBEsol": -23.6}, "core's_part_of_a_in_HSE06_MHz": 81.5, "axial_b_MHz": {"HSE06": -96.9, "DD-PBE0": -105, "r²SCAN": -81.8, "PBEsol": -65.7}, "principal_values_in_HSE06_MHz": [-241, 50.2, 49.8], "axis_of_b_in_HSE06": "-0.01 -0.67 0.74", "quadrupole_coupling_eQVzz/h_MHz": {"HSE06": -10.5, "DD-PBE0": -11.5, "r²SCAN": -8.39, "PBEsol": -6.44}, "η_in_HSE06": 0.25}, {"nucleus": "¹⁷O", "count": 1, "place_Å": "-1.60 5.36 -1.39", "from_the_nearest_atom_with_the_most_spin_Å": 2.39, "neighbours": "4 Al at 1.89 to 2.07 Å", "spin_on_each_atom": {"HSE06": 0.266, "DD-PBE0": 0.245, "r²SCAN": 0.262, "PBEsol": 0.242}, "spin_in_its_sphere_in_HSE06": {"s": 0.006, "p": 0.232}, "isotropic_a_MHz": {"HSE06": -32.9, "DD-PBE0": -36.1, "r²SCAN": -40.8, "PBEsol": -17.1}, "core's_part_of_a_in_HSE06_MHz": 37.7, "axial_b_MHz": {"HSE06": -44.9, "DD-PBE0": -42.0, "r²SCAN": -43.6, "PBEsol": -38.7}, "principal_values_in_HSE06_MHz": [-123, 12.1, 12.0], "axis_of_b_in_HSE06": "0.44 -0.44 0.78", "quadrupole_coupling_eQVzz/h_MHz": {"HSE06": -2.95, "DD-PBE0": -2.58, "r²SCAN": -2.73, "PBEsol": -2.22}, "η_in_HSE06": 0.44}, {"nucleus": "¹⁷O", "count": 1, "place_Å": "-0.79 1.71 0.77", "from_the_nearest_atom_with_the_most_spin_Å": 2.49, "neighbours": "3 Al at 1.85 to 1.95 Å and 1 Sc at 2.04 Å", "spin_on_each_atom": {"HSE06": 0.051, "DD-PBE0": 0.046, "r²SCAN": 0.063, "PBEsol": 0.067}, "spin_in_its_sphere_in_HSE06": {"s": 0.001, "p": 0.046}, "isotropic_a_MHz": {"HSE06": -7.48, "DD-PBE0": -8.28, "r²SCAN": -9.82, "PBEsol": -4.81}, "core's_part_of_a_in_HSE06_MHz": 7.45, "axial_b_MHz": {"HSE06": -9.26, "DD-PBE0": -8.6, "r²SCAN": -11.1, "PBEsol": -11.0}, "principal_values_in_HSE06_MHz": [-26.0, 1.79, 1.76], "axis_of_b_in_HSE06": "-0.10 0.99 -0.08", "quadrupole_coupling_eQVzz/h_MHz": {"HSE06": 1.91, "DD-PBE0": 1.96, "r²SCAN": 1.66, "PBEsol": 1.53}, "η_in_HSE06": 0.81}, {"nucleus": "²⁷Al", "count": 1, "place_Å": "-2.50 4.10 -0.16", "from_the_nearest_atom_with_the_most_spin_Å": 1.86, "neighbours": "6 O at 1.82 to 1.99 Å", "spin_on_each_atom": {"HSE06": -0.009, "DD-PBE0": -0.01, "r²SCAN": -0.007, "PBEsol": -0.004}, "spin_in_its_sphere_in_HSE06": {"s": -0.003, "p": -0.005, "d": -0.002}, "isotropic_a_MHz": {"HSE06": -24.8, "DD-PBE0": -26.9, "r²SCAN": -19.7, "PBEsol": -15.0}, "axial_b_MHz": {"HSE06": 0.8, "DD-PBE0": 0.91, "r²SCAN": 0.49, "PBEsol": 0.36}, "principal_values_in_HSE06_MHz": [-25.7, -25.5, -23.2], "axis_of_b_in_HSE06": "0.83 -0.13 0.54", "quadrupole_coupling_eQVzz/h_MHz": {"HSE06": -2.78, "DD-PBE0": -2.75, "r²SCAN": -2.86, "PBEsol": -3.16}, "η_in_HSE06": 0.62}, {"nucleus": "²⁷Al", "count": 1, "place_Å": "0.04 5.55 1.60", "from_the_nearest_atom_with_the_most_spin_Å": 1.92, "neighbours": "6 O at 1.84 to 1.97 Å", "spin_on_each_atom": {"HSE06": -0.004, "DD-PBE0": -0.005, "r²SCAN": -0.004, "PBEsol": -0.002}, "spin_in_its_sphere_in_HSE06": {"s": -0.002, "p": -0.003, "d": -0.001}, "isotropic_a_MHz": {"HSE06": -14.0, "DD-PBE0": -14.9, "r²SCAN": -13.1, "PBEsol": -10.3}, "axial_b_MHz": {"HSE06": 0.91, "DD-PBE0": 0.97, "r²SCAN": 0.67, "PBEsol": 0.59}, "principal_values_in_HSE06_MHz": [-15.0, -14.9, -12.2], "axis_of_b_in_HSE06": "0.44 0.66 0.61", "quadrupole_coupling_eQVzz/h_MHz": {"HSE06": 2.69, "DD-PBE0": 2.93, "r²SCAN": 2.16, "PBEsol": 1.91}, "η_in_HSE06": 0.96}, {"nucleus": "²⁷Al", "count": 1, "place_Å": "0.07 2.66 2.16", "from_the_nearest_atom_with_the_most_spin_Å": 2.4, "neighbours": "5 O at 1.78 to 1.97 Å", "spin_on_each_atom": {"HSE06": 0.001, "DD-PBE0": 0.001, "r²SCAN": 0.0, "PBEsol": 0.002}, "spin_in_its_sphere_in_HSE06": {"s": -0.001, "p": -0.002, "d": 0.001}, "isotropic_a_MHz": {"HSE06": -12.1, "DD-PBE0": -13.2, "r²SCAN": -9.84, "PBEsol": -6.04}, "axial_b_MHz": {"HSE06": 0.73, "DD-PBE0": 0.8, "r²SCAN": 0.59, "PBEsol": 0.66}, "principal_values_in_HSE06_MHz": [-12.9, -12.8, -10.6], "axis_of_b_in_HSE06": "-0.37 0.67 -0.65", "quadrupole_coupling_eQVzz/h_MHz": {"HSE06": 6.29, "DD-PBE0": 6.37, "r²SCAN": 5.94, "PBEsol": 5.93}, "η_in_HSE06": 0.53}, {"nucleus": "²⁷Al", "count": 1, "place_Å": "0.01 2.76 -0.66", "from_the_nearest_atom_with_the_most_spin_Å": 2.01, "neighbours": "6 O at 1.82 to 2.01 Å", "spin_on_each_atom": {"HSE06": -0.005, "DD-PBE0": -0.005, "r²SCAN": -0.005, "PBEsol": -0.003}, "spin_in_its_sphere_in_HSE06": {"s": -0.001, "p": -0.002, "d": -0.001}, "isotropic_a_MHz": {"HSE06": -8.91, "DD-PBE0": -9.26, "r²SCAN": -8.27, "PBEsol": -7.52}, "axial_b_MHz": {"HSE06": 0.71, "DD-PBE0": 0.78, "r²SCAN": 0.51, "PBEsol": 0.41}, "principal_values_in_HSE06_MHz": [-9.85, -9.38, -7.49], "axis_of_b_in_HSE06": "-0.45 0.76 0.46", "quadrupole_coupling_eQVzz/h_MHz": {"HSE06": 3.81, "DD-PBE0": 3.89, "r²SCAN": 3.57, "PBEsol": 3.56}, "η_in_HSE06": 0.73}], "agreement_between_methods": {"about": "Each is against HSE06. The overlap is 1 − Σ|s − s′|/Σ(|s| + |s′|) over all atoms, and is 1 where their spins are the same. The counts and the mean are over the shells above that have a principal value of 5 MHz or more in HSE06, and the mean is of the changes' sizes, in the principal value whose axis lies nearest to that of HSE06's largest.", "DD-PBE0": {"overlap_of_the_atoms'_spins": 0.95, "shells_with_the_same_sign_of_a": "8 of 8", "same_strongest_shell": true, "mean_change_in_the_largest_principal_value_percent": 6}, "r²SCAN": {"overlap_of_the_atoms'_spins": 0.9, "shells_with_the_same_sign_of_a": "8 of 8", "same_strongest_shell": true, "mean_change_in_the_largest_principal_value_percent": 14}, "PBEsol": {"overlap_of_the_atoms'_spins": 0.8, "shells_with_the_same_sign_of_a": "8 of 8", "same_strongest_shell": true, "mean_change_in_the_largest_principal_value_percent": 26}}, "host_crystal": {"space_group": "R-3c", "primitive_cell_Å": ["-4.7596 0.0000 0.0000", "2.3798 -4.1219 0.0000", "-2.3798 1.3740 4.3321"], "supercell_matrix": [[-2, -3, -1], [0, 2, -1], [3, 0, -1]], "nearest_image_Å": 12.7}, "run_times": ["a rough start in PBEsol or PBEsol+U, an HSE06 relaxation, and the couplings in HSE06 and then in the three other methods, in VASP (190 atoms): 3,974 s on 16 vCPUs (AMD EPYC)."]}